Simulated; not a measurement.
{"formula": "Rb2AgBrCl6", "space_group": "I4/mmm", "property": "electric field gradients and quadrupole couplings", "method": {"name": "r²SCAN+rVV10", "program": "dft", "known_error": "In our tests on 74 crystals, 83 quadrupole couplings of various elements lay typically 10% from the measured ones, and within 25% four times in five, though small ones can be far off."}, "notes": ["The gradients are for atoms at rest. Vzz is the tensor's principal value of largest size. A coupling is the size of eQVzz/h, for the isotope's tabulated quadrupole moment Q (Stone, IAEA, INDC(NDS)-0833, 2021). A site's number counts its element's sites in the structure's order.", "The remaining notes are on the crystal's structure and ground state.", "r²SCAN+rVV10 puts Cu's and Ag's filled d levels too high, so such a compound's gap is typically 1 to 2 eV too narrow, and can close."], "structure": {"cell": {"a": 7.175, "c": 11.239}, "sites": [["Rb", "4d", 0, 0.5, 0.25], ["Ag", "2a", 0, 0, 0], ["Br", "2b", 0, 0, 0.5], ["Cl", "4e", 0, 0, 0.2137], ["Cl", "8h", 0.2572, 0.2572, 0]], "relaxed_in": "r²SCAN+rVV10", "starting_structure": "a calculated one from the Alexandria database"}, "values": {"sites": {"Rb": {"Vzz_1e21_V_per_m2": 1.08, "asymmetry": 0.0, "isotope": "87Rb", "quadrupole_coupling_size_MHz": 3.49, "highest_NQR_line_MHz": 1.75}, "Ag": {"Vzz_1e21_V_per_m2": -10.2, "asymmetry": 0.0}, "Br": {"Vzz_1e21_V_per_m2": -97.4, "asymmetry": 0.0, "isotope": "79Br", "quadrupole_coupling_size_MHz": 727, "highest_NQR_line_MHz": 364}, "Cl1": {"Vzz_1e21_V_per_m2": 12.2, "asymmetry": 0.0, "Vzz_axis": "along c (towards a neighbouring Ag)", "isotope": "35Cl", "quadrupole_coupling_size_MHz": 24.2, "highest_NQR_line_MHz": 12.1}, "Cl2": {"Vzz_1e21_V_per_m2": 27.6, "asymmetry": 0.03, "Vzz_axis": "at right angles to c (along its bonds to Ag and Br)", "isotope": "35Cl", "quadrupole_coupling_size_MHz": 54.5, "highest_NQR_line_MHz": 27.3}}}, "ground_state": {"method": "r²SCAN+rVV10", "program": "dft", "energy_above_hull_meV_per_atom": 74, "magnetic_order": "none"}, "notes_on_the_results": {"notes": ["By Löwdin's projections, Cl1's p orbital along the axis of Vzz holds 1.73 electrons, and the two across it 1.95 each on average; Cl2's p orbital along the axis of Vzz holds 1.49 electrons, and the two across it 1.96 each on average. These counts move charge from anions to cations, so they compare only between sites with like neighbours, and to about 0.03 electron. In our tests such counts followed large changes of a gradient, but not always those of about 10%."]}, "run_times": {"this_property": ["r²SCAN+rVV10 single point with electric field gradients (10 atoms, 128 k-points): 20 s on 4 vCPUs (Intel Xeon).", "r²SCAN+rVV10 single point (10 atoms, 128 k-points): 27 s on 4 vCPUs (Intel Xeon).", "Together these used 3.1 vCPU-minutes."]}}